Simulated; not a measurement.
{"formula": "NiSc7Cl12", "space_group": "R-3", "property": "a calculation that gave no result", "of": {"calculation": "magnetocrystalline anisotropy", "settings": {"functional": "r2SCAN", "self-consistent": false}}, "method": {"name": "magnetocrystalline anisotropy, for the crystal as relaxed in r²SCAN", "program": "dft"}, "notes": ["The remaining notes are on the crystal's structure and ground state.", "r²SCAN can choose the wrong magnetic order, or give one to a crystal that really has none."], "caution": "The crystal's structure or ground state is in some doubt; see the notes after the results.", "structure": {"cell": {"a": 13.258, "c": 9.09}, "sites": [["Ni", "3a", 0, 0, 0], ["Sc", "3b", 0, 0, 0.5], ["Sc", "18f", 0.0439, 0.1662, 0.8481], ["Cl", "18f", 0.0233, 0.5844, 0.6584], ["Cl", "18f", 0.0487, 0.1763, 0.3357]], "relaxed_in": "r²SCAN", "starting_structure": "a calculated one from the Open Quantum Materials Database"}, "ground_state": {"method": "r²SCAN", "program": "dft", "energy_above_hull_meV_per_atom": 0, "magnetic_order": "ferromagnetic", "kind_of_order_is_decided_in_this_method": false}, "notes_on_the_results": {"notes": ["The anisotropy is not settled, since the spins' response to spin–orbit coupling could not be solved in second variation. Self-consistent runs, which don't need that response, weren't made.", "The remaining notes are on the crystal's structure and ground state.", "The magnetic order is undecided, since the lowest states are too close to rank with confidence. The spins lie 8.2 Å or more apart and hardly couple, so they would be paramagnetic at all but the lowest temperatures.", "Without a U, the gap in r²SCAN of a compound with moments on an open d shell can be several times too narrow."]}, "run_times": {"this_calculation": ["r²SCAN single point with force-theorem magnetic anisotropy, stopped by an error (20 atoms, 28 k-points, spin-polarised): 44 s on 16 vCPUs (AMD EPYC).", "r²SCAN single point (20 atoms, 28 k-points, spin-polarised): 69 s on 4 vCPUs (AMD EPYC).", "pymatgen, Ewald sums of magnetic dipoles: 1 s on 4 vCPUs (AMD EPYC).", "Together these used 16 vCPU-minutes."]}}